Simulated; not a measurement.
{"formula": "Nb2MoO8", "space_group": "P1", "property": "point defect", "of": {"defect": "Nb on Mo's site"}, "method": {"name": "HSE06 supercell at one k-point, with the atoms held where r²SCAN left them after a search in PBEsol, and corrected for its size", "program": "VASP 6.6.1, with our DFT code for the band gap and the permittivities, and pydefect 0.10.1 for the correction"}, "notes": ["Charges from +3 to −1 were calculated, in a supercell of 88 atoms whose images lie 11.1 Å apart. There, at one mean-value k-point, away from Γ, VASP relaxed 16 defect structures with PBEsol, and then, with r²SCAN, the best at each charge that the defect held. A relaxation stops, often at its first step in the second functional, once it is predicted to gain under 4 meV more in the first or 8 meV in the second, and that gain is counted. One that runs out of steps may have up to 50 meV left. The size correction (after Kumagai and Oba) uses a static permittivity of 11 to 36 by axis.", "VASP then ran HSE06 on five of the defect's structures and on the perfect cell, with the atoms held. Those are the states that were stable in r²SCAN or might become so, with any other spin that lay lowest in PBEsol but that neither of the two could hold, and the hybrid hasn't tested any other charge. The valence-band top is the perfect cell's highest level, moved by r²SCAN's step from its k-point to the true top, and the gap of 3.3 eV is HSE06's by our DFT code.", "Where Nb has a partly filled d or f shell, its levels are less sure, since its structures and spins come from semilocal functionals, and a hybrid too can misplace such a shell.", "Only the nearest neighbours are listed, so longer bonds may be left out.", "In such a compound of Mo and Nb, HSE06's gap may be too wide as well as too narrow, and the levels' depths err with it.", "The remaining notes are on the crystal's structure and ground state.", "The gap in r²SCAN is typically 20 to 30% too narrow, by our tests."], "caution": "Some of these results are doubtful; see the notes after them.", "values": {"host_band_gap_eV": 3.29, "stable_charges": null, "transition_levels": [{"charges": "+2/-1", "above_valence_band_eV": null, "below_conduction_band_eV": null}]}, "structure": {"cell": {"a": 3.855, "b": 3.982, "c": 10.274, "alpha": 89.59, "beta": 79.19, "gamma": 89.85}, "sites": [["Nb", "1a", 0, 0, 0], ["Nb", "1a", 0.3686, 0.1323, 0.2625], ["Mo", "1a", 0.2764, 0.1532, 0.6317], ["O", "1a", 0.1059, 0.0658, 0.8135], ["O", "1a", 0.238, 0.5828, 0.6315], ["O", "1a", 0.2877, 0.0742, 0.4492], ["O", "1a", 0.3681, 0.5784, 0.2603], ["O", "1a", 0.4761, 0.0607, 0.0486], ["O", "1a", 0.7226, 0.0939, 0.6315], ["O", "1a", 0.8936, 0.072, 0.2135], ["O", "1a", 0.9983, 0.5542, 0.0014]], "relaxed_in": "r²SCAN", "starting_structure": "a calculated one from the Alexandria database"}, "ground_state": {"method": "r²SCAN", "program": "our DFT code", "energy_above_hull_meV_per_atom": 14, "magnetic_order": "none"}, "notes_on_the_results": {"notes": ["The study in r²SCAN has these doubts. The closed shell at a charge of +1 came out unstable beside a stable open one, from whose structure it wasn't started. So a lower form or spin of it may have been missed, and its energy and levels aren't settled. The hybrid ran only on its structures, so a level beside a charge of +1 isn't settled here either.", "As the Fermi level rises through the gap, the defect's charge seems to go from +2 to −1. (+2/−1) isn't settled, and came out 1.04 eV above the valence-band top and 2.26 eV below the conduction-band bottom. It takes more than one electron at once (negative U), and there the charge +1 lies 0.33 eV higher and 0 lies 0.37 eV higher.", "Counting from the valence-band top, the study from r²SCAN's energies, in the same gap, has (+2/−1) at 1.00 eV. Not all of that study's levels are settled.", "At a charge of −1, it has 5 O at 1.81 to 2.20 Å, where Mo had 5 O at 1.72 to 2.15 Å. At a charge of +2, with one unpaired electron and 92% of the atoms' spin on two O, it has 6 O at 1.85 to 2.20 Å, where Mo had 4 O at 1.72 to 1.90 Å, and lies 0.7 Å off the site, and one O atom has moved 1.3 Å off its site, and two O have formed a bond of 1.35 Å.", "At a charge of 0, HSE06 leaves a force of 1.5 eV/Å, net of any in the perfect cell, on an atom of a localised state that misses being stable by 0.37 eV, so that state might gain up to some tenths of an eV by relaxing."], "on_the_method": {"known_error": "This sort of defect wasn't checked systematically, but donors' levels deeper than 0.1 eV were 0.3 eV from measured ones on average, and anion vacancies' 0.5 eV."}}, "run_times": {"this_property": ["Our DFT code, r²SCAN single point (11 atoms, 60 k-points): 9 s on 4 vCPUs (AMD EPYC).", "Our DFT code, HSE06 single point with band energies (11 atoms, 60 k-points, bands at 4 k-points): 82 s on 16 vCPUs (AMD EPYC).", "Our DFT code, r²SCAN single point with band energies (11 atoms, 128 k-points, bands at 4 k-points): 18 s on 4 vCPUs (AMD EPYC).", "Our DFT code, r²SCAN DFPT Γ-point phonons, permittivity and Born charges with their ground state (11 atoms, 112 k-points, further k-points of its own for the field's response): 43 s on 16 vCPUs (AMD EPYC).", "pydefect, finite-size charge corrections, 29 runs: 2 to 6 s each on 4 vCPUs (AMD EPYC), summing to 91 s.", "Its runs, timed or not, include those on the perfect crystal, and the semilocal search for the defect's structures."]}}